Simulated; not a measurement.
{"formula": "Nb2NiP", "space_group": "P2_1/m", "property": "surface energy and work function", "of": {"face": "(1 0 -1)", "termination": "Ni, with Nb at 0.42 Å beneath it as cut"}, "method": {"name": "r²SCAN on a slab", "program": "dft", "known_error": "In our r²SCAN tests, work functions were 0.2 eV too low on average and up to 0.7 (37 faces of 16 crystals), and five elements' mean surface energies within 21% of measurement; compounds' are untested."}, "notes": ["The slab has no spin, so any moment that Ni would take up at the face is left out.", "The surface stress is rough: in our test on one face of a metal, it went from 0.8 to 1.9 N/m with the mesh and the thickness.", "The cut breaks 24.2 Nb–Nb (3.10 to 3.53 Å), 24.2 Nb–Ni (2.60 to 2.63 Å) and 8.1 Nb–P (2.75 Å) bonds per nm², for the two new faces together.", "The slab is bare and stoichiometric. A learned potential (PET-OMat) chose its cut and starting positions, from which r²SCAN relaxed it. A reconstruction may have been missed, and no other thickness was tried."], "structure": {"cell": {"a": 5.009, "b": 3.507, "c": 7.008, "beta": 110.08}, "sites": [["Nb", "2e", 0.1914, 0.25, 0.4255], ["Nb", "2e", 0.1985, 0.25, 0.9241], ["Ni", "2e", 0.6401, 0.25, 0.7829], ["P", "2e", 0.6396, 0.25, 0.2841]], "relaxed_in": "r²SCAN", "starting_structure": "a calculated one from the Alexandria database", "slab": {"atoms": 24, "thickness_A": 14.0, "surface_cell": {"a": 3.51, "b": 7.08, "gamma": 90.0}}}, "values": {"surface_energy_J_per_m2": 2.67, "work_function_eV": 4.53, "tensile_surface_stress_averaged_over_directions_N_per_m": 2.4, "outer_atoms_move_out_from_slab_middle_A": {"Ni": -0.05}}, "ground_state": {"method": "r²SCAN", "program": "dft", "energy_above_hull_meV_per_atom": 0, "magnetic_order": "none"}, "notes_on_the_results": {"notes": ["Another cut of this face gives 2.7 J/m²."]}, "run_times": {"this_property": ["The learned potential PET-OMat, first guess at the structure, which DFT may not use (8 atoms): 16 s on 4 vCPUs (AMD EPYC).", "The learned potential PET-OMat, screening and relaxations of candidate slabs, 4 runs (at most 112 atoms): from 34 s (1 face) to 3.8 min (16 faces) on 16 vCPUs, summing to 5.7 min.", "r²SCAN relaxation in a fixed cell, 4 runs (cell with vacuum): from 19 s (16 atoms, 88 k-points, 5 steps) to 39 s (24 atoms, 66 k-points, 6 steps) on 16 vCPUs (AMD EPYC), summing to 1.9 min.", "r²SCAN single point, 5 runs: from 14 s (8 atoms, 1,792 k-points) to 32 s (24 atoms, 128 k-points, cell with vacuum) on 16 vCPUs (AMD EPYC), summing to 1.9 min.", "r²SCAN single point, 2 runs (8 atoms): 40 s (1,760 k-points) and 76 s (1,792 k-points) on 4 vCPUs (Intel Xeon).", "Together these used 2.7 vCPU-hours.", "These runs were for 4 cuts of its faces together."]}}